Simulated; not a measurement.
{"material": "amorphous As₃₄Te₆₆", "nominal_atomic_percent": {"As": 34.0, "Te": 66.0}, "how_its_cells_were_made": "A learned potential (a NEP) cooled 6 melts of about 100 atoms (starting temperature 1200 K) at 0.7 to 2.1 K/ps, under 0.3 GPa, and another, PET-MAD, annealed them. VASP, in r²SCAN+rVV10 without spin, then relaxed each glass's atoms and volume at 0 K. The melts were cooled under a load, which was chosen to bring six trial glasses near their measured densities. So fast a quench leaves more disorder than a real glass has, and the composition may really crystallise or unmix.", "cell": "Number 1 of 6. One cell's values scatter about the glass's.", "atoms_in_the_cell": {"As": 34, "Te": 66}, "structure": {"method": "A learned potential's quench, last relaxed in r²SCAN+rVV10 by our DFT code.", "cubic_cell_side_angstrom": 14.96, "positions_angstrom": {"As": [[11.48, 13.03, 10.47], [12.02, 3.25, 8.6], [14.51, 0.33, 9.04], [2.73, 0.2, 14.17], [12.92, 6.77, 8.24], [11.54, 14.94, 7.22], [8.32, 0.6, 6.14], [14.78, 12.11, 0.68], [9.93, 8.13, 7.55], [13.88, 0.83, 6.68], [1.6, 8.0, 8.49], [7.51, 14.19, 4.17], [7.42, 4.28, 0.15], [12.07, 1.5, 1.2], [6.35, 8.77, 9.29], [4.78, 8.32, 11.24], [9.88, 12.43, 12.27], [3.79, 3.35, 13.08], [13.95, 10.23, 9.12], [9.83, 5.97, 2.69], [3.04, 3.79, 6.72], [0.36, 5.84, 8.51], [3.14, 8.0, 6.53], [8.23, 1.36, 0.57], [3.96, 10.23, 7.33], [1.07, 7.63, 2.48], [14.3, 13.52, 5.67], [10.0, 2.71, 1.73], [1.8, 9.88, 3.26], [12.35, 11.35, 7.48], [6.83, 7.64, 5.45], [1.88, 11.41, 6.71], [13.1, 6.68, 0.83], [9.61, 1.04, 13.43]], "Te": [[8.33, 7.29, 10.06], [0.35, 14.54, 1.58], [6.26, 13.66, 14.51], [13.52, 7.46, 3.32], [7.96, 9.69, 6.62], [8.95, 3.32, 12.14], [1.44, 13.68, 3.94], [10.22, 11.28, 8.95], [4.92, 13.54, 6.98], [6.7, 3.07, 10.55], [13.38, 11.18, 2.82], [3.65, 4.5, 2.46], [2.46, 1.43, 5.76], [5.58, 0.69, 3.31], [4.23, 12.05, 12.14], [9.21, 6.2, 5.87], [0.74, 5.02, 6.08], [12.99, 8.16, 11.94], [4.69, 0.94, 12.42], [13.24, 11.36, 11.5], [7.28, 5.25, 2.63], [12.64, 2.46, 13.78], [14.71, 4.58, 0.91], [0.26, 9.34, 6.41], [11.72, 9.45, 5.85], [1.79, 2.7, 3.36], [8.24, 11.76, 0.27], [7.42, 9.58, 13.58], [6.89, 11.19, 10.58], [10.21, 4.91, 0.19], [9.23, 14.39, 2.14], [4.58, 13.51, 1.84], [11.39, 13.36, 14.23], [4.49, 7.15, 0.08], [0.11, 8.33, 0.11], [11.24, 9.46, 0.39], [13.38, 14.85, 12.99], [1.65, 13.13, 12.91], [12.25, 5.4, 6.17], [5.76, 9.41, 1.16], [2.23, 10.99, 0.89], [1.71, 6.72, 12.94], [10.61, 1.59, 5.38], [5.27, 6.59, 7.3], [4.18, 8.71, 3.51], [8.16, 14.4, 11.89], [7.15, 13.08, 8.47], [11.54, 5.34, 10.11], [9.5, 8.57, 2.31], [10.61, 1.18, 9.43], [14.28, 2.8, 9.87], [1.37, 2.36, 13.41], [6.69, 2.64, 6.25], [13.24, 3.26, 2.81], [2.82, 10.05, 10.78], [7.86, 4.27, 8.2], [5.0, 11.31, 5.15], [3.04, 2.94, 9.23], [4.84, 2.87, 0.57], [12.38, 13.55, 3.9], [3.34, 6.31, 10.4], [14.24, 5.61, 12.03], [2.21, 0.32, 8.97], [10.2, 8.42, 12.94], [0.89, 12.03, 9.08], [6.44, 6.14, 13.42]]}}, "density": {"method": "The volume that VASP's r²SCAN+rVV10 gave after the learned potential's quench.", "known_error": "It was about 4% under the measured density in 32 chalcogenide glasses and films.", "g_per_cm3": 5.44}, "thermal_conductivity": {"method": "Calculated by the harmonic theory of Allen and Feldman, in r²SCAN+rVV10 without spin, by our plane-wave PAW DFT code. That relaxed the cell's atoms again at its volume, to 0.003 eV/Å, and found its force constants by perturbation theory, at 300 eV and Γ. They were interpolated to 4×4×4 wavevectors. The long-ranged forces of the Born charges are left out in this cell, where the filled and empty levels at that k-point, which may be a defect's, lie within 0.5 eV, and the levels there are smeared by 0.05 eV. A mode's diffusivity sums its couplings to the others by the heat flux, and we gave that sum's delta function a Gaussian's standard deviation of 0.28 meV, which is four spacings of the lower half of the modes. The modes have Bose–Einstein statistics, and the structure is frozen at every temperature. Anharmonicity, the long free paths of sound waves, any electrons' heat and a film's interfaces are left out.", "known_error": "It usually reads low, and it failed its check on changes. For about 35 chalcogenide glasses and films at room temperature, it gave a median of about 0.75 of the measured value, and 0.6 to 1.15 for eight in ten. Most bulk selenides read about 0.7, as did Ge₂Sb₂Te₅, the best-measured film, while one laboratory's films and two Te-rich glasses mostly read high. It followed the changes among bulk Ge–Ga–Se glasses, but among like tellurides it did worse than assuming none. Other temperatures are unchecked, and many such glasses soften or crystallise below 600 K.", "at_300_k_w_per_m_k": 0.132, "along_x_y_and_z_at_300_k_w_per_m_k": [0.146, 0.128, 0.121], "by_temperature_w_per_m_k": {"100 K": 0.125, "150 K": 0.129, "200 K": 0.131, "250 K": 0.131, "300 K": 0.132, "400 K": 0.132, "500 K": 0.133, "600 K": 0.133}}, "notes_on_the_results": {"remarks": ["1 of the 6 melts showed Bragg peaks at first, and ended amorphous only when cooled again, faster."]}, "run_times": ["r²SCAN+rVV10 relaxation, perturbation theory and Allen–Feldman sums in our DFT code (100 atoms): 3,061 s on 16 vCPUs (AMD EPYC)."]}